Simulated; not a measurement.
{"formula": "ZnAu2(CN)8·8H2O", "space_group": "P-1", "property": "effective masses", "method": {"name": "r²SCAN+rVV10 without spin–orbit coupling or phonons, as the bare bands' conductivity masses, averaged over each edge's carriers at 300 K", "program": "The DFT code and BoltzTraP2 26.3.1"}, "notes": ["A carrier's mass is the harmonic mean over directions.", "The distance to the next band is the least at one k-point, among the states within 0.1 eV of the edge.", "A density-of-states mass gives the effective density of states at 300 K, and can lie under the conductivity mass where a band isn't parabolic.", "Values are capped at 50 mₑ. A heavier mass is only rough, and the interpolation's noise can make it far too light.", "Coordinates of k are in the reciprocal axes of the conventional cell.", "The remaining notes are on the crystal's structure and ground state.", "In our tests on compounds of Rh, Ir, Pd, Pt or Au with oxygen or a halogen, the gap in r²SCAN+rVV10 was typically 30 to 50% narrower than HSE06's, which may itself be too wide."], "caution": "Some of these results are doubtful; see the notes after them.", "values": {"electron_mass_mₑ": 3.1, "electron_masses_by_direction_mₑ": {"at 9° from b": 1.4, "at 18° from the normal to the bc plane": 4.2, "normal to the ab plane": "over 50"}, "electron_density_of_states_mass_mₑ": 4.6, "effective_density_of_conduction_states_at_300_K_per_cm3": 2.5e+20, "conduction_bottom_at": "zone-boundary point k = (0.5, 0, 0)", "distance_to_the_next_conduction_band_eV": 0.11, "hole_mass_mₑ": 37, "hole_masses_by_direction_mₑ": {"at 2° from a": 14, "at 7° from the normal to the ac plane": "over 50", "normal to the ab plane": "over 50"}, "hole_density_of_states_mass_mₑ": 14, "effective_density_of_valence_states_at_300_K_per_cm3": 1.4e+21, "valence_top_at": "zone-boundary point k = (−0.5, 0.5, 0.5)", "distance_to_the_next_valence_band_eV": 0.44}, "structure": {"cell": {"a": 6.369, "b": 8.289, "c": 10.159, "alpha": 93.61, "beta": 104.89, "gamma": 99.47}, "sites": [["Zn", "1a", 0, 0, 0], ["Au", "1f", 0.5, 0, 0.5], ["Au", "1g", 0, 0.5, 0.5], ["C", "2i", 0.01, 0.4241, 0.6832], ["C", "2i", 0.0966, 0.7309, 0.5893], ["C", "2i", 0.3233, 0.0063, 0.3081], ["C", "2i", 0.4531, 0.2246, 0.5519], ["O", "2i", 0.015, 0.2547, 0.0304], ["O", "2i", 0.2613, 0.0286, 0.9123], ["O", "2i", 0.3974, 0.4476, 0.163], ["O", "2i", 0.4153, 0.7034, 1.0026], ["N", "2i", 0.0214, 0.3826, 0.7906], ["N", "2i", 0.1523, 0.8645, 0.642], ["N", "2i", 0.2242, 0.0099, 0.1966], ["N", "2i", 0.4291, 0.3553, 0.5835], ["H", "2i", 0.0194, 0.3016, 0.9439], ["H", "2i", 0.1461, 0.3202, 0.0986], ["H", "2i", 0.2307, 0.995, 0.8148], ["H", "2i", 0.2672, 0.7299, 0.9751], ["H", "2i", 0.3834, 0.1249, 0.9384], ["H", "2i", 0.405, 0.6181, 0.065], ["H", "2i", 0.4701, 0.4932, 0.2575], ["H", "2i", 0.4975, 0.3906, 0.1259]], "relaxed_in": "r²SCAN+rVV10", "starting_structure": "a calculated one from the Materials Cloud three-dimensional crystals database, as copied in the data set Massive Atomic Diversity"}, "ground_state": {"method": "r²SCAN+rVV10", "program": "dft", "energy_above_hull_meV_per_atom": 298, "magnetic_order": "none"}, "notes_on_the_results": {"notes": ["Electrons, whose edge lies at the zone-boundary point k = (0.5, 0, 0): 1.40 mₑ at 9° from b, 4.17 at 18° from the normal to the bc plane and 820 normal to the ab plane, with a harmonic mean of 3.15. Their density-of-states mass, with all bands and valleys, is 4.59 mₑ. At the edge's own wavevector, the next band lies 0.19 eV higher. Among the states within 0.1 eV of the edge, that vertical distance falls to about 0.11 eV.", "Holes, whose edge lies at the zone-boundary point k = (−0.5, 0.5, 0.5): 13.9 mₑ at 2° from a, 120 at 7° from the normal to the ac plane and 4900 normal to the ab plane, with a harmonic mean of 37.3. Their density-of-states mass, with all bands and valleys, is 14.3 mₑ. At the edge's own wavevector, the next band lies 0.53 eV lower. Among the states within 0.1 eV of the edge, that vertical distance falls to about 0.44 eV."], "on_the_method": {"known_error": "We have no test on bands as narrow as its electrons' and holes', whose masses depend strongly on the functional, and whose real carriers often hop as small polarons."}}, "run_times": {"this_property": ["r²SCAN+rVV10 single point with band energies, 5 runs (43 atoms, 24 k-points): from 10 s (bands at 58 k-points) to 34 s (bands at 320 k-points) on 16 vCPUs (AMD EPYC), summing to 1.9 min.", "BoltzTraP2, band interpolation and Boltzmann transport (43 atoms, 5 bands, 512 irreducible k-points): 7 s on 4 vCPUs (AMD EPYC).", "Together these used 31 vCPU-minutes."]}}